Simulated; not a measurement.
{"formula": "Mo2FeNi3", "space_group": "P6_3/mmc", "property": "magnetic ordering temperature, exchange couplings and magnons", "method": {"name": "r²SCAN linear response, with a classical Monte Carlo", "program": "The DFT code and UppASD 6.0.2"}, "notes": ["The spins are turned slightly, with all the electrons free to relax, and the energy is mapped on E = −Σ J e·e over pairs of unit vectors, so a positive J favours parallel spins.", "The Curie–Weiss temperature is much rougher than an ordering temperature, and can have the wrong sign where couplings compete.", "A coupling's neighbours are the number of such pairs that an atom of its first site has, on average.", "The remaining notes are on the crystal's structure and ground state.", "r²SCAN puts the magnetic metals Cr, Fe and Co too low in energy beside many of their compounds, so one that has been made can seem unstable, most of all where that element is among its competing phases.", "r²SCAN can give a metal moments that are too large, or that the real one lacks, and can choose the wrong order."], "structure": {"cell": {"a": 4.773, "c": 7.511}, "sites": [["Mo", "4f", "1/3", "2/3", 0.0693], ["Fe", "2a", 0, 0, 0], ["Ni", "6h", 0.8286, 0.6572, 0.25]], "relaxed_in": "r²SCAN", "starting_structure": "a calculated one from the Alexandria database"}, "values": {"curie_temperature_K": 1100, "mean_field_temperature_K": 1360, "curie_weiss_temperature_K": 1360, "model_keeps_the_order": true, "magnon_bandwidth_meV": 167, "spin_wave_stiffness_meV_Å2": 544, "exchange_stiffness_pJ_per_m": 17, "mean_spins_with_what_they_induce_μB": {"Fe": 5.79}, "chief_couplings": [{"pair": "Fe–Fe", "distance_Å": 3.76, "neighbours": 2, "J_meV": 64.3}, {"pair": "Fe–Fe", "distance_Å": 4.77, "neighbours": 6, "J_meV": 17.7}, {"pair": "Fe–Fe", "distance_Å": 6.07, "neighbours": 12, "J_meV": 7.3}, {"pair": "Fe–Fe", "distance_Å": 7.51, "neighbours": 2, "J_meV": 3.6}, {"pair": "Fe–Fe", "distance_Å": 8.27, "neighbours": 6, "J_meV": 1.4}, {"pair": "Fe–Fe", "distance_Å": 8.9, "neighbours": 12, "J_meV": 0.7}]}, "ground_state": {"method": "r²SCAN", "program": "dft", "energy_above_hull_meV_per_atom": 84, "magnetic_order": "ferromagnetic"}, "notes_on_the_results": {"notes": ["In this calculation it is a metal. The moments on Mo (0.32 μB) and Ni (0.75 μB) count as induced, and not as spins. Induced moments are by Hirshfeld's partitioning.", "All of one atom's couplings add up to: Fe +351 meV. The model fades them out between 12 and 24 Å, and each sum is of the faded ones, though the chief couplings are given whole.", "In the model this order is stable against every small turn, so no spiral, canting or other order lies lower.", "The magnons are from linear spin-wave theory without anisotropy. Their stiffness is the geometric mean of three principal values that run from 490 to 680 meV Å². The higher magnons would be broadened by the electrons' spin flips.", "The response is on a k-mesh of 847 points, with a smearing of 0.1 eV.", "A metal's distant couplings converge slowly. In our test on 142 metals of up to 16 atoms, by the force theorem, a k-mesh 1.5 times as fine, with the couplings faded out by 36 Å, changed the mean-field temperature by a median 1%. It changed those stiffnesses and magnon speeds that we would give as values by a median 3%, and one in ten by over 14%, and it reversed the order's stability against small turns in 9 of the metals."]}, "run_times": {"this_property": ["r²SCAN single point (12 atoms, 144 k-points, spin-polarised, light settings): 15 s on 4 vCPUs (Intel Xeon).", "r²SCAN single point with exchange couplings (12 atoms, 847 k-points, spin-polarised): 7.7 min on 8 vCPUs (Intel Xeon).", "UppASD, classical Heisenberg Monte Carlo temperature scan with the model's ground state and spin waves (2 spins and 774 couplings per cell, supercells of some thousands of spins): 6.2 min on 2 vCPUs (Intel Xeon).", "Together these used 75 vCPU-minutes."]}}